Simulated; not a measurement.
{"formula": "Y4ScSe5", "space_group": "I4/mmm", "property": "relaxed structure and formation energy", "method": {"name": "r²SCAN", "program": "dft", "known_error": "On compounds other than oxides and halides in our tests, it missed measured formation enthalpies by 0.06 eV per atom and volumes by 1.6% on average. Its competing phases and elements may have used any of our builds. Put on one zero, their energies agreed within 0.13 meV per atom in nine of ten, but about one magnetic run in fifty ended in another state."}, "notes": ["A learned potential took the relaxation's first steps, and DFT finished it. No distortion of lower symmetry was looked for, except any that an order of spins or orbitals brings, so the crystal may be unstable against one.", "The hull is built from a list of measured and predicted phases of these elements, in the same method. Most of those were relaxed by a learned potential and then loosely by DFT, which in a few left the potential's cell as it was.", "In our tests the cohesive energies of 22 transition metals missed by 0.4 eV per atom on average, and a compound carries its elements' errors in proportion.", "The states at the Fermi level are averaged over about 0.1 eV.", "A label such as Y1 counts that element's sites, in the structure's order.", "The formation energy is relative to hcp Y (ferromagnetic in r²SCAN, unlike the real metal; the moments lower that metal by about 40 meV per Y atom), hcp Sc (ferromagnetic in r²SCAN, unlike the real metal; the moments lower that metal by about 40 meV per Sc atom) and trigonal Se.", "Our list of phases has no other structure of this formula, so none was compared."], "values": {"formation_energy_eV_per_atom": -1.952, "energy_above_hull_meV_per_atom": 24, "cohesive_energy_eV_per_atom": 5.27, "band_gap_eV": 0.0, "states_at_fermi_level_per_eV_per_atom": 0.53, "unenhanced_sommerfeld_coefficient_mJ_per_K2_per_mol_of_atoms": 1.25, "density_g_per_cm3": 5.68, "volume_Å3_per_atom": 23.25, "magnetic_order": "none", "dimensions_of_bonding": 3, "is_polar": false, "nearest_neighbours_Å": {"Sc–Se": 2.74, "Y–Se": 2.86}, "neighbours": {"Y1": "6 Se (4 at 2.86, 1 at 2.87 and 1 at 2.91 Å) [YSe₆ octahedron]", "Y2": "6 Se (5 at 2.86 and 1 at 2.89 Å) [YSe₆ octahedron]", "Sc": "6 Se (2 at 2.74 and 4 at 2.85 Å) [ScSe₆ octahedron]", "Se1": "4 Sc at 2.85 Å and 2 Y at 2.86 Å", "Se2": "1 Sc at 2.74 Å and 5 Y (4 at 2.86 and 1 at 2.87 Å)", "Se3": "6 Y (4 at 2.86, 1 at 2.89 and 1 at 2.91 Å)"}, "shortest_distances_of_other_pairs_Å": {"Y–Y": 3.96}, "lowest_mixture_of_other_formulas": [{"formula": "YSe", "space_group": "P6_3/mmc", "share_of_atoms": 0.8, "formation_energy_eV_per_atom": -2.01, "structure_is_from": "OQMD"}, {"formula": "ScSe", "space_group": "P6_3/mmc", "share_of_atoms": 0.2, "formation_energy_eV_per_atom": -1.836, "structure_is_by_analogy": true}], "energy_above_that_mixture_meV_per_atom": 24}, "structure": {"cell": {"a": 4.037, "c": 28.541}, "sites": [["Y", "4e", 0, 0, 0.1966], ["Y", "4e", 0, 0, 0.3998], ["Sc", "2a", 0, 0, 0], ["Se", "2b", 0, 0, 0.5], ["Se", "4e", 0, 0, 0.0959], ["Se", "4e", 0, 0, 0.2987]], "relaxed_in": "r²SCAN", "before_relaxation": {"source": "a calculated one from the Alexandria database", "space_group": "I4/mmm", "cell": {"a": 4.044, "c": 28.741}, "sites": [["Y", "4e", 0, 0, 0.1944], ["Y", "4e", 0, 0, 0.3988], ["Sc", "2a", 0, 0, 0], ["Se", "2b", 0, 0, 0.5], ["Se", "4e", 0, 0, 0.0949], ["Se", "4e", 0, 0, 0.2974]]}}, "notes_on_the_results": {"notes": ["Through its 6 Se, Y1 shares edges with 12 Y, and corners with 5 Y (Y–Se–Y 175 to 180°) and 1 Sc. Through its 6 Se, Y2 shares edges with 8 Y and 4 Sc, and corners with 6 Y (Y–Se–Y 175 to 180°). Through its 6 Se, Sc shares edges with 8 Y and 4 Sc, and corners with 2 Y and 4 Sc (Sc–Se–Sc 180°).", "The YSe in the mixture lies 3 meV per atom below a measured form, which is in space group Fm-3m (COD 1538958).", "The ScSe in the mixture lies 33 meV per atom below a measured form, which is in space group Fm-3m (COD 1537916).", "No lower state came from starting with parallel or opposed spins."]}, "run_times": {"relaxation_and_ground_state": ["The learned potential PET-MAD, first guess at the structure, which DFT may not use (10 atoms): 11 s on 4 vCPUs (AMD EPYC).", "r²SCAN single point, 7 runs (10 atoms): from 9 s (144 k-points, light settings) to 36 s (144 k-points, spin-polarised, light settings) on 4 vCPUs (Intel Xeon), summing to 2.1 min.", "r²SCAN single point, 3 runs (20 atoms, spin-polarised, light settings): from 10 s (72 k-points) to 20 s (100 k-points) on 16 vCPUs (AMD EPYC), summing to 45 s.", "r²SCAN relaxation, 2 runs (10 atoms): 7 s (243 k-points, 4 steps) and 15 s (400 k-points, 5 steps) on 16 vCPUs (AMD EPYC).", "r²SCAN single point with band energies (10 atoms, 200 k-points, bands at 106 k-points): 9 s on 16 vCPUs (AMD EPYC).", "Together these used 29 vCPU-minutes."]}}